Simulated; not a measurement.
{"formula": "BaZnCrF7", "space_group": "P2_1/c", "property": "Bader charges", "method": {"name": "r²SCAN+U (U = 1 eV on Cr), with Bader's analysis of the density", "program": "our DFT code", "known_error": "In our tests on over 100 crystals, our DFT code's and VASP's mean charges of an element differed by 0.01 e in the median, and by about 0.3 e at most, in perchlorates, where our DFT code's match a calculation with all the electrons."}, "notes": ["A Bader charge is not an oxidation state: in a salt it's usually smaller, and in an alloy it also counts how the atoms share the space.", "Our own script averages the atoms' charges, and gives any maximum of the density on a bond between two like atoms of a non-metal or metalloid to those atoms.", "The remaining notes are on the crystal's structure and ground state.", "In our tests on five chlorides and bromides, the gap in r²SCAN with a U was up to 1.5 eV too narrow. We have tested no fluoride, whose gap may be several eV too narrow.", "r²SCAN+U can choose the wrong magnetic order, or give one to a crystal that really has none."], "caution": "The crystal's structure or ground state is in some doubt; see the notes after the results.", "structure": {"cell": {"a": 5.556, "b": 9.862, "c": 9.541, "beta": 93}, "sites": [["Ba", "4e", 0.2412, 0.1804, 0.0014], ["Zn", "4e", 0.1947, 0.6016, 0.8113], ["Cr", "4e", 0.305, 0.6132, 0.1869], ["F", "4e", 0.0228, 0.7058, 0.248], ["F", "4e", 0.1138, 0.5439, 0.6241], ["F", "4e", 0.1386, 0.0489, 0.6291], ["F", "4e", 0.2395, 0.692, 0.0019], ["F", "4e", 0.3868, 0.5424, 0.3653], ["F", "4e", 0.3924, 0.0548, 0.3778], ["F", "4e", 0.4753, 0.7235, 0.7462]], "relaxed_in": "r²SCAN+U (U = 1 eV on Cr)", "starting_structure": "a calculated one from the Materials Project"}, "values": {"mean_charges_e": {"Ba": 1.77, "Zn": 1.52, "Cr": 2.05, "F": -0.76}, "mean_basin_volumes_Å3": {"Ba": 23.3, "Zn": 8.6, "Cr": 7.5, "F": 13.0}}, "ground_state": {"method": "r²SCAN+U", "program": "our DFT code", "energy_above_hull_meV_per_atom": 1, "magnetic_order": "ferromagnetic", "kind_of_order_is_decided_in_this_method": false}, "notes_on_the_results": {"notes": ["The remaining notes are on the crystal's structure and ground state.", "The magnetic order is undecided, since the lowest states are too close to rank with confidence.", "The gap depends on the order: in r²SCAN+U and on the same k-points, another state, with opposed spins and no net moment, has a gap that is 0.06 eV wider."]}, "run_times": {"this_property": ["Our DFT code, r²SCAN+U single point with Bader charges (40 atoms, 84 k-points, spin-polarised): 1.8 min on 16 vCPUs (AMD EPYC)."]}}